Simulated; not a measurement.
{"formula": "LaY6Al2", "space_group": "C2/m", "property": "Bader charges", "method": {"name": "r²SCAN, with Bader's analysis of the density", "program": "our DFT code", "known_error": "In our tests on over 100 crystals, our DFT code's and VASP's mean charges of an element differed by 0.01 e in the median, and by about 0.3 e at most, in perchlorates, where our DFT code's match a calculation with all the electrons."}, "notes": ["Sites are numbered by element in the order of the structure's list, and are given only where an element's atoms differ by 0.05 e or more.", "A Bader charge is not an oxidation state: in a salt it's usually smaller, and in an alloy it also counts how the atoms share the space.", "Our own script averages the atoms' charges, and gives any maximum of the density on a bond between two like atoms of a non-metal or metalloid to those atoms.", "Electrons between the atoms, as in an electride, count as an atom's unless the density has a maximum there."], "caution": "The crystal's structure or ground state is in some doubt; see the notes after the results.", "structure": {"cell": {"a": 12.739, "b": 3.701, "c": 12.088, "beta": 108.57}, "sites": [["La", "2a", 0, 0, 0], ["Y", "4i", 0.0225, 0, 0.332], ["Y", "4i", 0.3068, 0, 0.1283], ["Y", "4i", 0.3124, 0, 0.4132], ["Al", "4i", 0.3458, 0, 0.7809]], "relaxed_in": "r²SCAN", "starting_structure": "a calculated one from the Alexandria database"}, "values": {"mean_charges_e": {"La": 0.76, "Y": 0.58, "Al": -2.13}, "charges_of_unlike_sites_e": {"Y1": 0.63, "Y2": 0.58, "Y3": 0.54}, "mean_basin_volumes_Å3": {"La": 30.0, "Y": 27.2, "Al": 38.3}}, "ground_state": {"method": "r²SCAN", "program": "our DFT code", "energy_above_hull_meV_per_atom": 46, "magnetic_order": "antiferromagnetic"}, "notes_on_the_results": {"notes": ["The remaining notes are on the crystal's structure and ground state.", "DFT often gives a metal weak moments that the real one lacks, so this one's may not be real."]}, "run_times": {"this_property": ["Our DFT code, r²SCAN single point with Bader charges, 2 runs (18 atoms, 196 k-points, spin-polarised): 2.5 to 7.0 min each on 16 vCPUs (AMD EPYC)."]}}